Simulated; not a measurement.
{"formula": "NbS2", "space_group": "R-3m", "property": "plasma frequency and Fermi velocity", "method": {"name": "r²SCAN+rVV10", "program": "The DFT code and BoltzTraP2 26.3.1", "known_error": "In our tests on 28 metals, its plasma frequencies missed the measured ones by 13% in the median and were mostly too high, most of all in the magnets Fe and FeSn, at 1.7 and 2.6 times the measured."}, "notes": ["BoltzTraP2 interpolated the bands from 319 irreducible k-points. The sums over the Fermi surface are at 300 K, without spin–orbit coupling. The plasma frequency is Drude's, unscreened. All electrons are taken to have one mean free path λ, which isn't calculated. Correlations that make electrons heavier are left out.", "The remaining notes are on the crystal's structure and ground state.", "A crystal with this formula and space group has been made, but this one began from another, predicted structure, and needn't have the same arrangement of atoms."], "caution": "The crystal's structure or ground state is in some doubt; see the notes after the results.", "values": {"plasma_frequency_eV": 4.2, "rms_fermi_velocity_1e5_m_per_s": 4.68, "resistivity_times_mean_free_path_1e-16_ohm_m2": 14.1, "lowest_plasma_frequency_eV": 1.64, "highest_plasma_frequency_eV": 5.02, "resistivity_times_mean_free_path_along_best_axis_1e-16_ohm_m2": 10.1, "resistivity_times_mean_free_path_along_worst_axis_1e-16_ohm_m2": 64.3}, "structure": {"cell": {"a": 3.372, "c": 19.456}, "sites": [["Nb", "3a", 0, 0, 0], ["S", "6c", 0, 0, 0.4119]], "relaxed_in": "r²SCAN+rVV10", "starting_structure": "a calculated one from the Alexandria database"}, "ground_state": {"method": "r²SCAN+rVV10", "program": "dft", "energy_above_hull_meV_per_atom": 72, "magnetic_order": "none"}, "notes_on_the_results": {"notes": ["The plasma frequency is 5.02 eV in the ab plane and 1.64 along c, with a root mean square of 4.20. On their own k-mesh, these sums have 0.66 states per eV and atom at the Fermi level.", "The resistivity times λ is 10.1 × 10⁻¹⁶ Ω m² in the ab plane and 64.3 along c, with a harmonic mean of 14.1.", "The remaining notes are on the crystal's structure and ground state.", "The crystal lies 72 meV per atom above another structure of this formula, one from the Materials Project in space group P6_3/mmc."]}, "run_times": {"this_property": ["r²SCAN+rVV10 single point with band energies, 3 runs (3 atoms, 722 k-points): from 6 s (bands at 320 k-points) to 9 s (bands at 319 k-points) on 4 vCPUs, summing to 22 s.", "BoltzTraP2, band interpolation and Boltzmann transport, 2 runs (3 atoms, 3 bands): 5 s (132 irreducible k-points) and 5 s (319 irreducible k-points) on 4 vCPUs (Intel Xeon).", "Together these used 2.1 vCPU-minutes."]}}